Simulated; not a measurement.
{"formula": "Ba5Sb4", "space_group": "Cmce", "property": "refractive index and optical absorption", "method": {"name": "r²SCAN+rVV10 by independent particles, moved to HSE06's gap, without excitons, local fields, phonons or spin–orbit coupling", "program": "dft", "known_error": "In our tests on 54 crystals with direct gaps over 1.2 eV, it missed the refractive index measured below the gap by 3% on average, while Abbe numbers were about a quarter too high, and absorption near the edge was often only half the measured."}, "notes": ["Local fields, which are strong in a molecule or a molecular ion, would lower the index most along its bonds, and can halve the birefringence. If p, d or f levels of Sb form a band edge, spin–orbit coupling mixes them, which can brighten a weak or forbidden transition, though not one that parity forbids, and can shrink the spread between polarisations.", "Coordinates of k are in the reciprocal axes of the conventional cell."], "caution": "Some of these results are doubtful; see the notes after them.", "structure": {"cell": {"a": 17.788, "b": 9.055, "c": 9.102}, "sites": [["Ba", "4a", 0, 0, 0], ["Ba", "16g", 0.1462, 0.1697, 0.3342], ["Sb", "8d", 0.1987, 0, 0], ["Sb", "8f", 0, 0.1129, 0.6127]], "relaxed_in": "r²SCAN+rVV10", "starting_structure": "a measured one from the Crystallography Open Database"}, "values": {"refractive_index_at_long_wavelengths": 3.09, "electronic_permittivity": 9.57, "refractive_index_at_589_nm": 4.27, "refractive_index_at_589_nm_by_polarisation": {"along a": 4.17, "along b": 4.03, "along c": 4.58}, "birefringence_at_long_wavelengths": 0.039, "birefringence_at_589_nm": 0.55, "abbe_number": null, "onset_of_direct_absorption_at_1_per_μm_eV": 1.2, "onset_above_band_gap_eV": 0.47, "onset_of_direct_absorption_at_10_per_μm_eV": 1.7, "direct_absorption_at_589_nm_per_μm": 19, "efficiency_of_an_ideal_solar_cell_0.5_μm_thick_by_direct_absorption_percent": 16.5}, "ground_state": {"method": "r²SCAN+rVV10", "program": "dft", "energy_above_hull_meV_per_atom": 0, "magnetic_order": "none"}, "notes_on_the_results": {"notes": ["Every transition is moved up by 0.30 eV, which makes the least direct gap 1.12 eV, as in HSE06. The band gap in HSE06 is 0.73 eV, and without phonons nothing is absorbed between the two.", "The transition across r²SCAN+rVV10's least direct gap, at a point near k = (0.08, 0.36, 0.02), is forbidden or nearly so: its Kane energy 2|p|²/m is under 0.01 eV. The first transition at that point whose mean Kane energy is 1 eV or more lies 1.74 eV higher.", "Some polarisation reaches 1 per μm at 1.18 eV, and at 1.26 eV all of them do, a spread of 0.08 eV. By axis, it is first reached at 1.18 eV along a, 1.22 eV along b and 1.26 eV along c.", "Up to 8 eV, the mean ε₂, smoothed, has peaks of 9.9 at 2.3 eV, 12 at 3.2 eV and 10 at 3.9 eV.", "Light of 589 nm lies above the direct gap, so the index there is the real part of a complex one, which we haven't tested and which can change fast with the wavelength. The mean index doesn't rise from 656 nm to 486, where it is 3.59 and 3.24, so it has no Abbe number.", "Sunlight (AM1.5G) offers 59.1 mA/cm² above the band gap of 0.73 eV, of which a film 500 nm thick on a mirror, with no reflection at its front, absorbs 40.7 by direct transitions. With only the radiative loss of a perfect absorber with that gap, a film's efficiency would be 16.5%. With so indirect a gap a real film also absorbs with a phonon's help, as silicon does, and could be far more efficient.", "Spin–orbit coupling, which is left out, narrows the least direct gap by 0.08 eV, and may move the onsets by as much.", "The onsets share the error of HSE06's gap. In our tests on 27 semiconductors to which it gave under 1 eV, HSE06 missed the measured gap by 0.2 eV on average.", "The remaining notes are on the crystal's structure and ground state.", "In r²SCAN+rVV10, a gap as narrow as this crystal's is often half the real one, or less."]}, "run_times": {"this_property": ["HSE06 single point with band energies (18 atoms, 3×3×3 k-mesh, bands at 6 k-points): 57 s on 32 vCPUs (AMD EPYC).", "r²SCAN+rVV10 single point with independent-particle optics, 2 runs (18 atoms, 48 k-points): 33 s (1 k-point for the optics, 82 empty bands) and 19 min (172 empty bands) on 16 vCPUs (AMD EPYC).", "Together these used 5.7 vCPU-hours."]}}